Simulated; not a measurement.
{"formula": "Ba2InO3Br", "space_group": "P4/nmm", "property": "band gap", "method": {"name": "HSE06, without phonons or spin–orbit coupling, but for the values that name the coupling", "program": "dft", "known_error": "In our tests on 31 oxides and halides of Zn, Cd, Ga, In, Ge, Sn or Sb, HSE06's gap was nearly always narrower than the measured one, by 0.55 eV on average."}, "structure": {"origin_choice": 2, "cell": {"a": 4.26, "c": 15.612}, "sites": [["Ba", "2c", 0.25, 0.25, 0.0912], ["Ba", "2c", 0.25, 0.25, 0.3374], ["In", "2c", 0.25, 0.25, 0.7947], ["O", "2c", 0.25, 0.25, 0.9284], ["O", "4f", 0.75, 0.25, 0.2277], ["Br", "2c", 0.25, 0.25, 0.5779]], "relaxed_in": "r²SCAN", "starting_structure": "a calculated one from the Materials Project"}, "values": {"band_gap_eV": 3.27, "gap_type": "indirect", "valence_top_at": "A", "conduction_bottom_at": "Γ", "least_direct_gap_eV": 3.8, "least_direct_gap_at": "Γ", "band_gap_with_spin_orbit_eV": 3.27}, "ground_state": {"method": "r²SCAN", "program": "dft", "energy_above_hull_meV_per_atom": 0, "band_gap_eV": 2.53, "magnetic_order": "none"}, "notes_on_the_results": {"notes": ["Spin–orbit coupling doesn't change the gap in r²SCAN on this structure, and so is taken not to change HSE06's."]}, "run_times": {"this_property": ["HSE06 single point with band energies (14 atoms, 36 k-points, bands at 3 k-points): 20 s on 16 vCPUs (AMD EPYC).", "r²SCAN+SOC single point with band energies (14 atoms, 32 k-points, with a search for the band edges over many further k-points): 10 s on 16 vCPUs (AMD EPYC).", "Together these used 8.0 vCPU-minutes.", "Of these, the runs added for a study of the band edges with spin–orbit coupling (methods run: r²SCAN+SOC) used 2.7 vCPU-minutes.", "A calculation may also rest on runs that weren't added for it."]}}